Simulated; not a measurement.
{"formula": "ZrFePd6", "space_group": "P4/mmm", "property": "electric field gradients and quadrupole couplings", "method": {"name": "r²SCAN", "program": "our DFT code", "known_error": "In our tests on 74 crystals, none a known magnet or with a U, 83 quadrupole couplings lay typically 10% from the measured ones, but small ones can be far off, and in four salts with nearly degenerate d orbitals Fe's Mössbauer splittings were mostly 1.6 to 3 times too large."}, "notes": ["The gradients are for atoms at rest. Vzz is the tensor's principal value of largest size. A coupling is the size of eQVzz/h, for the isotope's tabulated quadrupole moment Q (Stone, IAEA, INDC(NDS)-0833, 2021). A site's number counts its element's sites in the structure's order.", "The gradients are those of the magnetic state, whose order, uneven filling of the orbitals or slight distortion can give a site a gradient or an asymmetry that the structure's symmetry forbids. Where it makes a site's atoms differ, the largest is given. An NQR line leaves out the hyperfine field of that order, which would split it.", "The remaining notes are on the crystal's structure and ground state.", "r²SCAN can give a metal moments that are too large, or that the real one lacks, and can choose the wrong order."], "caution": "Some of these results are doubtful; see the notes after them.", "values": {"sites": {"Zr": {"Vzz_1e21_V_per_m2": -0.5, "asymmetry": 0.0, "isotope": "91Zr", "quadrupole_coupling_size_MHz": 2.14, "highest_NQR_line_MHz": 0.641}, "Fe": {"Vzz_1e21_V_per_m2": 0.17, "asymmetry": 0.0}, "Pd1": {"Vzz_1e21_V_per_m2": -11.4, "asymmetry": 0.0, "Vzz_axis": "along c", "isotope": "105Pd", "quadrupole_coupling_size_MHz": 182, "highest_NQR_line_MHz": 54.6}, "Pd2": {"Vzz_1e21_V_per_m2": -4.3, "asymmetry": 0.0, "Vzz_axis": "along c", "isotope": "105Pd", "quadrupole_coupling_size_MHz": 68.7, "highest_NQR_line_MHz": 20.6}, "Pd3": {"Vzz_1e21_V_per_m2": -6.7, "asymmetry": 0.03, "Vzz_axis": "at right angles to c", "isotope": "105Pd", "quadrupole_coupling_size_MHz": 107, "highest_NQR_line_MHz": 32.1}}}, "structure": {"cell": {"a": 3.943, "c": 7.833}, "sites": [["Zr", "1a", 0, 0, 0], ["Fe", "1b", 0, 0, 0.5], ["Pd", "1c", 0.5, 0.5, 0], ["Pd", "1d", 0.5, 0.5, 0.5], ["Pd", "4i", 0, 0.5, 0.2575]], "relaxed_in": "r²SCAN", "starting_structure": "a calculated one from the Alexandria database"}, "ground_state": {"method": "r²SCAN", "program": "our DFT code", "energy_above_hull_meV_per_atom": 0, "magnetic_order": "ferromagnetic"}, "notes_on_the_results": {"notes": ["By Löwdin's projections, Pd1's d orbitals hold 9.29 electrons, and dxy + dx²−y² − (dxz + dyz)/2 − dz² is −0.06, with z along the axis of Vzz; Pd2's d orbitals hold 9.38 electrons, and dxy + dx²−y² − (dxz + dyz)/2 − dz² is −0.02, with z along the axis of Vzz; Pd3's d orbitals hold 9.34 electrons, and dxy + dx²−y² − (dxz + dyz)/2 − dz² is −0.03, with z along the axis of Vzz. These counts move charge from anions to cations, so they compare only between sites with like neighbours, and to about 0.03 electron. A positive imbalance makes Vzz more positive, but uneven p orbitals, which aren't counted, often outweigh it.", "The gradient at Pd1, Pd2 and Pd3 is what is left of large parts that cancel. In our repeats of gradients over 0.3 × 10²¹ V/m² that passed our other checks, our DFT code's and VASP's sizes differed by over a quarter at 3 of 36 sites of Pd and 12 of 55 of Pt.", "At Zr and Fe, a coarser mesh of k-points may change the gradient by up to a quarter, or by 0.04 × 10²¹ V/m² where it is small."]}, "run_times": {"this_property": ["Our DFT code, r²SCAN single point with electric field gradients, 2 runs (8 atoms, spin-polarised): 35 s (1,536 k-points) and 79 s (3,150 k-points) on 16 vCPUs (AMD EPYC).", "Our DFT code, r²SCAN single point (8 atoms, 800 k-points, spin-polarised): 91 s on 4 vCPUs (AMD EPYC).", "Together these used 36 vCPU-minutes."]}}